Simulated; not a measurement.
{"formula": "Li8NpO6", "space_group": "R-3", "property": "band gap", "method": {"name": "HSE06, without phonons or spin–orbit coupling", "program": "dft", "known_error": "We have no test on such magnets, and in our tests on four magnetic dioxides of actinides HSE06 missed the measured gap by 0.3 eV on average."}, "notes": ["The least direct gap is taken within one spin.", "HSE06's band edges were sought on its k-mesh, at points where the ground state's bands lie at or near their edges, and where its own levels pointed to a narrower gap. So a place that symmetry doesn't fix is usually taken from those bands, and is only rough.", "Spin–orbit coupling, which is left out, splits a partly filled f shell, and may change this gap markedly.", "Coordinates of k are in the reciprocal axes of the conventional cell.", "The remaining notes are on the crystal's structure and ground state.", "A partly filled 5f shell has several states in r²SCAN, and a calculation can end in one that is up to 0.1 eV per atom above the lowest, with another gap and another ranking of the magnetic orders.", "The ground state's moments on neptunium are the spins alone, without the orbital moments that spin–orbit coupling brings. The real moments on neptunium, and their order, may be quite different, or they may vanish.", "r²SCAN puts the filled 5f levels of neptunium too high and the empty ones too low, so the real gap may be much wider than r²SCAN's, as it was by 1.5 to 2 eV in our tests of three dioxides.", "r²SCAN can choose the wrong magnetic order, or give one to a crystal that really has none."], "caution": "The crystal's structure or ground state is in some doubt; see the notes after the results.", "values": {"band_gap_eV": 3.73, "gap_type": "indirect", "valence_top_at": "zone-boundary point k = (0, 0.5, 1)", "conduction_bottom_at": "near k = (0.37, 0.26, 0.36)", "least_direct_gap_eV": 3.77, "least_direct_gap_at": "zone-boundary point k = (0, 0.5, 1)", "band_gap_with_spin_orbit_eV": null}, "structure": {"cell": {"a": 5.585, "c": 16.048}, "sites": [["Li", "6c", 0, 0, 0.3575], ["Li", "18f", 0.0233, 0.3774, 0.8758], ["Np", "3a", 0, 0, 0], ["O", "18f", 0.0063, 0.3566, 0.7524]], "relaxed_in": "r²SCAN", "starting_structure": "a calculated one from the Open Quantum Materials Database"}, "ground_state": {"method": "r²SCAN", "program": "dft", "energy_above_hull_meV_per_atom": 10, "band_gap_eV": 1.74, "band_gap_with_spin_orbit_eV": 1.68, "magnetic_order": "ferromagnetic", "kind_of_order_is_decided_in_this_method": false}, "notes_on_the_results": {"notes": ["Both edges belong to the majority spin.", "HSE06 with spin–orbit coupling isn't set up here for magnets. The change that the coupling makes in r²SCAN would leave a gap of 3.68 eV, but what it does to this partly filled shell there needn't hold in HSE06.", "The remaining notes are on the crystal's structure and ground state.", "The magnetic order is undecided, since the lowest states are too close to rank with confidence."]}, "run_times": {"this_property": ["HSE06 single point with band energies, 2 runs (15 atoms, 60 k-points, bands at 9 k-points, spin-polarised): 3.7 to 6.2 min each on 16 vCPUs.", "PBEsol+U single point, 2 runs (15 atoms, 3×3×3 k-mesh, spin-polarised): 6 to 58 s each on 4 vCPUs (AMD EPYC).", "PBEsol+U search for the lowest filling of the orbitals (15 atoms, 3×3×3 k-mesh, spin-polarised, light settings): 66 s on 4 vCPUs (AMD EPYC).", "Together these used 2.8 vCPU-hours."]}}